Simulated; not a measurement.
{"material": "amorphous In₅₄Sn₃₇Ga₉ oxide", "family": "amorphous oxide semiconductors", "design": {"base": "In", "second": "Sn", "second_percent": 37, "third": "Ga", "third_percent": 9, "fourth": null, "fourth_percent": 0}, "nominal_atomic_percent": {"Ga": 3.35, "In": 20.11, "O": 62.76, "Sn": 13.78}, "method": "One cell of this glass, which learned potentials quenched from the melt and DFT then relaxed. One cell's values scatter about the glass's. Springs kept the hot anions from pairing. So fast a quench leaves more disorder than a real glass has, and the composition may really crystallise or unmix. VASP then calculated the cells in r²SCAN+rVV10 at one k-point, without spin. A cell counts as relaxed if no force is over 0.15 eV/Å. A learned potential proposes how the ions follow a strain or a field, and directions in which it slides are pinned. That can leave one cell's modulus a fifth too high. The moduli are Voigt's averages, an upper bound. Neighbours are counted within 1.32 times the cation's usual distance to its three nearest anions, and their means are over the cations. The mean bond length averages each kind of bond's median. The formation energy is from the elements' crystals and molecules, whose runs had their own cutoff and k-meshes, with no correction. The electrons' responses are plain r²SCAN's. ε∞ is from our DFT code, by perturbation theory on a 3×3×3 mesh, with the cells as VASP had relaxed them. The ions' part of κ is VASP's, with Born charges from a finite field at one k-point. The spectrum is VASP's, of independent electrons on a 3×3×3 mesh, with the empty bands raised by HSE06's shift. Tauc's line is fitted where α is 30,000 to 200,000 per cm, and no gap is given where it ends well below the cells' lowest transitions. The index is at 633 nm, from our DFT code's ε∞, with that spectrum's dispersion.", "check_against_measurements": {"summary": "Against measurements on dense films and bulk glasses of oxides and oxynitrides, this method's mean error, and its root-mean-square error in a change, were: density 1% low and 5% (45 cases); Young's modulus 18% low and 21% (29 cases); index 1% high and 3% (34 cases); dielectric constant κ 3% low and 37% (76 cases); Tauc gap 13% low and 23% (31 cases, and 1 with no value). Over amorphous materials of all sorts, they were 1% high and 2% for 50 bond lengths, and 1% high and 13% for 53 coordination numbers. No formation energy or thermal conductivity was compared. Those cases had ε∞ from VASP's finite field at one k-point, so the index and κ with our DFT code's ε∞ haven't been compared with measurements.", "properties": {"density": {"bar": "met", "least_change_taken_as_resolved": "12%"}, "Young's modulus": {"bar": "missed, with an error in a change of 21% (23% among films), against a bar of 11% and 64% for predicting no change", "least_change_taken_as_resolved": "26%"}, "refractive index": {"bar": "missed, with an error in a change of 4.1% among films, against a bar of 3.5% and 19% for predicting no change", "least_change_taken_as_resolved": "7%"}, "dielectric constant κ": {"bar": "missed, with an error in a change of 37% (45% among films), against a bar of 15% and 90% for predicting no change", "least_change_taken_as_resolved": "57%"}, "mean bond length": {"bar": "missed, with an error in a change of 2.7% among films, against a bar of 2% and 22% for predicting no change", "least_change_taken_as_resolved": "4%"}, "mean coordination number": {"bar": "missed, with an error in a change of 13% (15% among films), against a bar of 10% and 69% for predicting no change", "least_change_taken_as_resolved": "17%"}}}, "atoms_in_the_cell": {"Ga": 3, "In": 21, "O": 64, "Sn": 14}, "density_g_per_cm3": 6.471, "youngs_modulus_gpa": 98.962, "mean_coordination": 5.632, "mean_bond_length_angstrom": 2.103, "formation_energy_ev_per_atom": -1.774, "static_dielectric_constant": 15.236, "refractive_index": 2.118, "bulk_modulus_gpa": 101.612, "shear_modulus_gpa": 36.99, "electronic_dielectric_constant": 4.24, "hse06_gap_between_levels_at_gamma_ev": 2.287, "failures": [], "structure_from_the_learned_potential": {"cubic_cell_side_angstrom": 11.108, "positions_angstrom": {"Ga": [[5.85, 5.665, 3.63], [5.078, 2.504, 0.116], [0.389, 4.616, 2.431]], "In": [[9.185, 4.121, 4.966], [2.678, 1.264, 8.735], [8.422, 1.047, 0.207], [1.595, 2.292, 5.159], [9.631, 9.7, 2.618], [9.754, 3.778, 10.525], [2.606, 10.173, 3.306], [8.557, 8.994, 10.624], [8.491, 9.844, 7.291], [8.403, 0.679, 4.719], [0.679, 5.049, 7.182], [1.77, 6.942, 0.265], [0.296, 10.544, 5.919], [6.314, 8.014, 5.47], [6.995, 2.907, 8.202], [8.66, 6.106, 8.008], [0.593, 10.728, 10.802], [3.358, 9.218, 7.885], [5.925, 7.782, 8.713], [4.932, 7.759, 1.896], [2.036, 3.341, 11.012]], "O": [[5.332, 4.143, 7.692], [8.574, 3.117, 6.851], [8.754, 2.8, 1.096], [7.638, 5.132, 3.22], [10.176, 10.812, 4.217], [9.322, 1.865, 9.485], [3.745, 0.255, 7.293], [6.583, 1.96, 10.059], [3.498, 8.031, 0.392], [9.58, 0.493, 6.673], [7.831, 10.836, 2.797], [10.218, 5.501, 3.416], [9.956, 10.772, 0.728], [1.529, 6.113, 2.171], [3.781, 3.151, 9.717], [0.613, 8.412, 3.92], [0.947, 6.477, 5.638], [3.928, 7.103, 8.115], [11.072, 3.419, 5.879], [1.24, 1.597, 10.216], [1.553, 3.405, 3.232], [4.81, 9.463, 9.55], [7.344, 7.479, 7.156], [6.347, 1.2, 4.682], [4.98, 9.174, 6.579], [3.383, 8.262, 3.455], [6.086, 1.657, 1.667], [8.01, 4.534, 9.279], [4.37, 0.732, 10.531], [10.113, 8.711, 6.54], [0.282, 4.055, 0.705], [7.252, 10.032, 5.624], [8.936, 5.426, 0.618], [6.205, 4.032, 0.703], [9.927, 9.749, 9.092], [5.423, 6.05, 9.92], [4.901, 9.932, 1.654], [7.206, 9.595, 8.801], [6.858, 7.072, 1.141], [10.742, 6.499, 8.383], [1.43, 9.169, 7.167], [8.868, 7.916, 3.827], [1.01, 1.328, 7.21], [7.199, 10.546, 0.011], [2.291, 10.316, 9.562], [2.053, 10.487, 1.311], [7.894, 7.191, 9.726], [6.401, 0.883, 7.636], [10.977, 3.81, 8.682], [5.634, 5.806, 5.473], [3.56, 2.907, 1.294], [8.542, 2.598, 3.8], [0.676, 8.36, 10.398], [4.445, 10.744, 4.189], [5.549, 3.728, 3.571], [4.432, 5.725, 2.358], [2.308, 5.34, 10.219], [3.598, 2.825, 5.031], [2.721, 4.578, 7.36], [3.069, 5.29, 4.538], [9.388, 5.84, 6.06], [1.704, 0.293, 4.661], [9.485, 8.168, 1.226], [6.214, 7.547, 3.54]], "Sn": [[6.061, 0.021, 9.492], [7.096, 5.594, 10.872], [7.206, 3.248, 2.365], [4.267, 4.46, 6.009], [5.901, 0.099, 2.883], [8.618, 6.635, 2.234], [2.066, 6.93, 3.968], [3.585, 3.919, 3.018], [10.325, 7.335, 5.031], [3.602, 10.029, 0.061], [3.894, 5.165, 8.97], [10.261, 2.191, 7.675], [0.132, 8.394, 8.456], [5.367, 0.03, 6.041]]}}, "structure_relaxed_by_dft": {"cubic_cell_side_angstrom": 11.084, "positions_angstrom": {"Ga": [[5.822, 5.664, 3.624], [5.066, 2.499, 0.113], [0.375, 4.594, 2.437]], "In": [[9.172, 4.102, 4.97], [2.672, 1.262, 8.707], [8.378, 1.028, 0.242], [1.597, 2.279, 5.148], [9.677, 9.666, 2.644], [9.723, 3.76, 10.511], [2.617, 10.161, 3.273], [8.559, 8.969, 10.635], [8.481, 9.836, 7.286], [8.394, 0.688, 4.713], [0.688, 5.041, 7.172], [1.714, 6.914, 0.268], [0.307, 10.52, 5.892], [6.356, 8.013, 5.431], [6.982, 2.893, 8.186], [8.669, 6.091, 8.009], [0.56, 10.725, 10.761], [3.359, 9.199, 7.838], [5.918, 7.77, 8.658], [4.896, 7.742, 1.874], [2.026, 3.346, 10.976]], "O": [[5.334, 4.13, 7.664], [8.556, 3.093, 6.834], [8.748, 2.787, 1.108], [7.614, 5.133, 3.23], [10.191, 10.849, 4.192], [9.307, 1.829, 9.48], [3.747, 0.255, 7.269], [6.57, 1.943, 10.044], [3.44, 8.014, 0.401], [9.562, 0.493, 6.659], [7.841, 10.785, 2.784], [10.191, 5.501, 3.435], [9.911, 10.722, 0.73], [1.518, 6.095, 2.18], [3.792, 3.153, 9.696], [0.567, 8.404, 3.88], [0.957, 6.49, 5.645], [3.897, 7.076, 8.073], [11.06, 3.41, 5.866], [1.226, 1.603, 10.188], [1.543, 3.364, 3.214], [4.784, 9.422, 9.525], [7.362, 7.463, 7.127], [6.337, 1.212, 4.659], [5.013, 9.146, 6.574], [3.368, 8.244, 3.471], [6.076, 1.653, 1.672], [7.996, 4.517, 9.266], [4.338, 0.724, 10.492], [10.097, 8.699, 6.524], [0.28, 4.089, 0.688], [7.264, 10.023, 5.599], [8.907, 5.407, 0.652], [6.199, 4.033, 0.699], [9.915, 9.751, 9.073], [5.42, 6.049, 9.88], [4.84, 9.925, 1.65], [7.193, 9.57, 8.791], [6.848, 7.1, 1.118], [10.75, 6.5, 8.369], [1.441, 9.137, 7.114], [8.807, 7.904, 3.865], [1.01, 1.309, 7.204], [7.153, 10.496, 0.032], [2.255, 10.284, 9.508], [2.016, 10.479, 1.291], [7.915, 7.18, 9.705], [6.386, 0.872, 7.623], [10.935, 3.814, 8.669], [5.584, 5.837, 5.466], [3.546, 2.892, 1.286], [8.526, 2.597, 3.791], [0.645, 8.356, 10.391], [4.459, 10.686, 4.18], [5.529, 3.717, 3.575], [4.41, 5.708, 2.331], [2.299, 5.34, 10.182], [3.603, 2.792, 5.041], [2.719, 4.542, 7.342], [3.04, 5.268, 4.525], [9.389, 5.811, 6.071], [1.743, 0.283, 4.658], [9.511, 8.13, 1.256], [6.19, 7.551, 3.502]], "Sn": [[6.038, 0.007, 9.476], [7.087, 5.6, 10.847], [7.193, 3.254, 2.365], [4.258, 4.449, 5.987], [5.911, 0.072, 2.867], [8.58, 6.639, 2.248], [2.044, 6.921, 3.965], [3.571, 3.908, 3.006], [10.293, 7.311, 5.033], [3.557, 10.001, 0.039], [3.889, 5.157, 8.945], [10.244, 2.175, 7.674], [0.153, 8.397, 8.44], [5.361, 0.037, 6.016]]}}, "run_times": ["r²SCAN response to a field in our DFT code, 4 runs (102 atoms): 34 to 37 s each on one H100."]}